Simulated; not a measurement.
{"material": "amorphous SiO₂/largely crystalline HfO₂ with an oxide layer of 50% Dy and 50% Y", "family": "dipole layers between amorphous silica and largely crystalline hafnia", "design": {"dopant": "Dy", "codopant": "Y", "share": 50}, "added_cations_1e14_per_cm2": {"Dy": 3.63, "Y": 3.63}, "method": "Learned potentials made this structure. NEP89 quenched the two films, and PET-MAD relaxed them, and then, with every mass set to 25 u, melted the middle of the stack at 5000 K, held it at 3200 K for 4.5 ps, cooled it to 1400 K in 9 ps and then to 100 K, and relaxed it. r²SCAN in our DFT code at 500 eV (PAW, Γ point, dipole correction) then relaxed it for up to 12 steps, towards 0.12 eV/Å. Atoms tagged 0 stayed where the potentials put them, and those tagged 2 moved as one body. The undoped stacks' and crystalline oxides' values were calculated beforehand in our DFT code, with the same PAW files. A threshold shift is the vacuum step of a blank, which is the same stack with a layer of HfO₂, less this stack's. The learned potential is poor for open 4f shells, so it melted Y in place of Dy, and only the DFT relaxation tells the two apart. There Dy is trivalent, with its 4f electrons held in the core, so their levels are left out of the gap.", "check_against_measurements": "This method missed its check: for six elements, differences between mean shifts were 0.32 V off, where 0.25 was allowed and predicting no change gives 0.44. That supports a large change's direction, and not its size. The other quantities are unchecked. Measured with Dy alone, in other stacks: about −0.25 V from a 1 nm cap, of which an unknown share reached the interface (Van Elshocht et al., Journal of Vacuum Science and Technology B 27, 209, 2009). Measured with Y alone, in other stacks: −0.14 V for 0.1 nm of its oxide, and −0.22 V for 0.7 nm (Zheng et al., IEEE Transactions on Electron Devices, 2022).", "limits": "There is no silicon channel, gate metal or fixed charge, and the layer was put at the interface by hand. The potentials have no explicit long-range electrostatics. PET-MAD's energies favour large dipoles more than r²SCAN's do, so it probably exaggerates differences between layers. The slab's free faces can set its gap. The melt's height is fixed by an assumed volume for each oxide, which the added thickness mostly repeats.", "note": "This is one small glass. Its step scatters from glass to glass by 0.6 to 1.2 V, depending on the layer, so only the mean of many is a prediction. A state's shares are as our DFT code divides it among the atoms, and another division would give other shares.", "caution": "Some of these results are doubtful; see the notes after them.", "zero_of_the_shifts": "The blank only adds HfO₂ to HfO₂, which should shift nothing, yet its vacuum step lies 0.26 ± 0.05 V from that of the stack with no layer, for an unknown cause. So the zero of these shifts is unsure by about that much, and those from the blank were mostly more negative than the measured ones.", "threshold_shift_of_all_cells_V": {"mean": -0.301, "standard_error": 0.07, "cells": 128, "mean_from_the_stack_with_no_layer": -0.036}, "r2SCAN": {"vacuum_step_hafnia_less_silica_eV": -2.19, "slab_gap_eV": 2.914, "highest_filled_state_shares": {"O": 0.95, "Si": 0.04, "Hf": 0.0, "Dy": 0.0, "Y": 0.01}, "lowest_empty_state_shares": {"O": 0.41, "Si": 0.0, "Hf": 0.59, "Dy": 0.0, "Y": 0.0}, "threshold_shift_V": 0.515, "largest_force_left_eV_per_angstrom": 0.11, "dopants": {"Dy": {"effective_coordination_number": 5.32, "oxygen_bond_angstrom": 2.273, "share_of_its_oxygens_on_Si": 0.41, "share_of_its_oxygens_on_Hf": 0.73}, "Y": {"effective_coordination_number": 5.14, "oxygen_bond_angstrom": 2.257, "share_of_its_oxygens_on_Si": 0.55, "share_of_its_oxygens_on_Hf": 0.5}}, "Si_O_Si_bridges": 40, "oxygens_on_one_Si": 16, "O_O_bonds": 0}, "structure_from_the_learned_potentials": {"cell_angstrom": [10.5, 10.5, 30.0], "elements": "O O O Si O O O Si Si Si O O O O Si O O O O O O O O O O Si Si O O O Si Si O Si O O Si O O O Si Si Si O Si O O Si O O O O O O O O Si O Si O O Si Si O Si O Si Si O Si O O O Hf O O Hf O O Hf O O O Hf O O Hf Hf Hf O O Hf Hf O O O Hf Hf O O O O O O O Hf O Hf Hf Hf O O O O O O O Hf O O Hf O O Hf O Hf O O O Hf Hf O Hf O O O O O O O O Hf Hf O Dy Dy O O Y O Dy O O O O Dy O Y Y O O O O Y", "tags": "10011101101011011000001010011010111000100000101001110010001011000011011122122111111212222111221121222212211112121222111122112111111121211222212111111111111111111111", "positions_angstrom": [[8.108, 7.521, 13.717], [8.244, 7.063, 5.496], [1.873, 1.411, 7.315], [2.547, 2.613, 14.372], [1.569, 6.581, 13.432], [2.741, 5.802, 10.144], [1.326, 9.439, 7.584], [4.073, 4.816, 9.919], [9.6, 2.52, 9.925], [7.905, 9.722, 8.791], [6.475, 7.351, 15.758], [9.821, 8.393, 6.774], [8.459, 0.341, 18.233], [1.926, 2.346, 12.911], [4.308, 3.884, 6.704], [1.01, 0.31, 11.613], [5.9, 1.734, 10.829], [9.495, 9.501, 9.121], [7.973, 9.884, 5.58], [5.726, 4.216, 5.981], [7.394, 2.097, 5.848], [3.8, 10.243, 7.809], [9.922, 1.505, 13.382], [7.485, 3.846, 7.897], [7.719, 5.993, 9.84], [7.238, 3.66, 6.284], [0.405, 1.994, 7.064], [0.259, 2.638, 11.024], [3.924, 3.513, 10.956], [1.698, 5.361, 8.051], [1.401, 8.228, 13.585], [2.68, 9.256, 8.432], [1.44, 2.123, 15.496], [2.444, 10.134, 11.487], [8.48, 1.508, 10.568], [7.784, 0.582, 7.91], [1.443, 4.853, 6.52], [3.001, 4.612, 6.01], [7.089, 0.184, 12.618], [8.394, 4.509, 5.506], [8.338, 4.94, 8.755], [3.43, 1.327, 7.704], [1.965, 6.646, 8.99], [0.536, 7.417, 9.047], [8.127, 7.25, 15.297], [4.382, 4.26, 8.308], [9.169, 4.039, 9.798], [0.031, 8.687, 8.177], [7.431, 8.528, 7.752], [2.517, 9.531, 10.012], [3.709, 0.716, 11.634], [0.115, 4.326, 14.286], [0.649, 3.451, 6.427], [0.347, 5.81, 5.717], [7.046, 9.866, 10.146], [4.195, 2.248, 6.617], [9.213, 5.822, 6.032], [9.158, 5.789, 7.659], [7.144, 0.729, 11.097], [9.852, 1.128, 6.184], [10.5, 8.814, 13.134], [0.589, 1.719, 12.286], [8.248, 0.815, 6.356], [3.086, 7.684, 8.371], [8.273, 8.459, 6.337], [10.147, 2.132, 8.46], [1.423, 5.291, 14.454], [4.312, 1.971, 10.682], [3.798, 1.894, 9.176], [5.347, 6.887, 14.52], [2.632, 9.055, 12.702], [5.229, 5.666, 10.614], [9.228, 1.038, 22.229], [5.304, 9.874, 22.929], [3.321, 1.177, 18.744], [4.03, 2.732, 24.127], [5.504, 6.195, 22.617], [1.454, 2.384, 20.747], [9.723, 7.807, 21.619], [2.175, 4.422, 20.312], [4.097, 7.901, 18.118], [8.537, 5.711, 19.386], [0.612, 0.892, 17.73], [2.924, 7.757, 23.873], [4.051, 6.656, 15.443], [1.136, 4.408, 22.434], [5.398, 2.662, 22.587], [7.858, 0.995, 23.765], [0.466, 6.404, 22.417], [6.582, 10.382, 15.448], [1.664, 8.646, 15.129], [7.281, 1.288, 16.598], [2.684, 4.411, 23.736], [3.485, 9.712, 24.322], [9.02, 3.894, 21.928], [7.37, 6.86, 21.608], [0.065, 2.606, 22.694], [2.554, 0.599, 20.461], [6.103, 8.143, 23.418], [6.952, 5.982, 24.114], [3.89, 4.315, 22.091], [6.418, 4.38, 22.21], [7.857, 2.859, 15.381], [8.818, 9.516, 23.727], [1.229, 8.352, 22.964], [9.94, 9.831, 17.314], [5.612, 2.466, 20.446], [4.739, 7.977, 20.035], [7.333, 4.308, 20.148], [8.079, 7.616, 23.288], [5.608, 2.58, 16.649], [9.226, 2.665, 24.246], [6.035, 5.502, 14.017], [1.553, 2.741, 24.299], [1.654, 6.166, 24.178], [1.208, 0.749, 22.758], [6.338, 4.253, 18.435], [8.272, 7.723, 19.961], [9.824, 3.415, 17.11], [5.194, 6.152, 20.568], [10.315, 9.845, 22.165], [3.957, 7.785, 22.215], [5.57, 9.679, 20.849], [4.904, 2.697, 18.564], [6.241, 0.052, 24.504], [2.627, 7.544, 16.578], [0.717, 10.143, 20.36], [8.108, 2.46, 19.8], [6.609, 8.175, 18.998], [1.34, 8.123, 19.446], [7.093, 0.576, 20.052], [1.544, 9.121, 17.622], [7.99, 4.308, 23.612], [0.52, 4.339, 19.303], [6.521, 0.934, 22.2], [1.659, 6.446, 20.772], [1.696, 6.636, 18.215], [6.751, 2.747, 24.095], [9.382, 6.041, 23.624], [3.907, 0.936, 22.251], [4.109, 6.023, 24.136], [9.922, 2.685, 15.213], [2.783, 1.131, 23.897], [6.011, 0.647, 18.289], [6.623, 4.503, 16.028], [2.54, 0.513, 16.674], [8.509, 5.858, 16.044], [3.438, 3.955, 18.931], [5.745, 8.995, 17.132], [3.738, 1.552, 14.665], [8.825, 9.86, 13.892], [1.302, 5.975, 15.927], [2.958, 9.114, 20.206], [9.24, 0.64, 15.778], [8.368, 9.67, 20.723], [10.196, 2.339, 18.984], [8.904, 8.524, 15.988], [4.878, 10.212, 13.949], [10.253, 5.544, 17.596], [4.015, 9.517, 15.933], [5.32, 8.023, 13.379], [9.856, 8.149, 18.71], [2.72, 4.239, 14.454], [6.756, 6.447, 11.708]]}, "structure_after_r2SCAN": {"cell_angstrom": [10.5, 10.5, 30.0], "elements": "O O O Si O O O Si Si Si O O O O Si O O O O O O O O O O Si Si O O O Si Si O Si O O Si O O O Si Si Si O Si O O Si O O O O O O O O Si O Si O O Si Si O Si O Si Si O Si O O O Hf O O Hf O O Hf O O O Hf O O Hf Hf Hf O O Hf Hf O O O Hf Hf O O O O O O O Hf O Hf Hf Hf O O O O O O O Hf O O Hf O O Hf O Hf O O O Hf Hf O Hf O O O O O O O O Hf Hf O Dy Dy O O Y O Dy O O O O Dy O Y Y O O O O Y", "tags": "10011101101011011000001010011010111000100000101001110010001011000011011122122111111212222111221121222212211112121222111122112111111121211222212111111111111111111111", "positions_angstrom": [[8.41, 7.905, 13.49], [8.244, 7.063, 5.496], [1.873, 1.411, 7.315], [2.964, 2.942, 14.103], [1.886, 6.922, 13.267], [2.733, 5.791, 10.142], [1.326, 9.439, 7.584], [4.133, 4.922, 9.876], [9.72, 2.595, 9.92], [7.905, 9.722, 8.791], [6.829, 7.622, 15.526], [9.821, 8.393, 6.774], [8.951, 0.67, 17.98], [2.283, 2.63, 12.681], [4.308, 3.884, 6.704], [1.345, 0.594, 11.434], [6.138, 1.9, 10.564], [9.495, 9.501, 9.121], [7.973, 9.884, 5.58], [5.726, 4.216, 5.981], [7.394, 2.097, 5.848], [3.8, 10.243, 7.809], [10.286, 1.798, 13.214], [7.485, 3.846, 7.897], [7.744, 6.062, 9.76], [7.238, 3.66, 6.284], [0.405, 1.994, 7.064], [0.492, 2.877, 10.854], [4.168, 3.616, 10.906], [1.698, 5.361, 8.051], [1.65, 8.538, 13.492], [2.68, 9.256, 8.432], [1.886, 2.498, 15.266], [2.719, 10.307, 11.404], [8.729, 1.496, 10.618], [7.784, 0.582, 7.91], [1.443, 4.853, 6.52], [3.001, 4.612, 6.01], [7.195, 0.433, 12.547], [8.394, 4.509, 5.506], [8.338, 4.94, 8.755], [3.43, 1.327, 7.704], [1.965, 6.646, 8.99], [0.536, 7.417, 9.047], [8.483, 7.59, 15.053], [4.382, 4.26, 8.308], [9.099, 4.044, 9.839], [0.031, 8.687, 8.177], [7.431, 8.528, 7.752], [2.663, 9.516, 10.026], [4.05, 0.81, 11.541], [0.521, 4.636, 14.068], [0.649, 3.451, 6.427], [0.347, 5.81, 5.717], [7.103, 9.922, 10.17], [4.195, 2.248, 6.617], [9.213, 5.822, 6.032], [9.158, 5.789, 7.659], [7.293, 0.856, 11.002], [9.852, 1.128, 6.184], [10.798, 9.149, 12.959], [0.934, 2.0, 12.104], [8.248, 0.815, 6.356], [3.086, 7.684, 8.371], [8.273, 8.459, 6.337], [10.147, 2.132, 8.46], [1.832, 5.594, 14.236], [4.535, 2.094, 10.563], [3.798, 1.894, 9.176], [5.68, 7.172, 14.314], [2.922, 9.358, 12.71], [5.23, 5.903, 10.48], [9.824, 1.423, 21.92], [5.901, 10.259, 22.621], [3.819, 1.546, 18.472], [4.627, 3.117, 23.818], [6.1, 6.58, 22.308], [2.01, 2.764, 20.469], [10.418, 8.193, 21.17], [2.688, 4.79, 19.999], [4.551, 8.219, 17.892], [9.026, 6.09, 19.057], [1.047, 1.258, 17.375], [3.52, 8.142, 23.565], [4.4, 6.947, 15.242], [1.732, 4.793, 22.125], [5.994, 3.047, 22.278], [8.454, 1.38, 23.456], [1.063, 6.789, 22.108], [6.961, 10.71, 15.226], [1.818, 8.941, 15.064], [7.724, 1.61, 16.33], [3.28, 4.796, 23.428], [4.081, 10.097, 24.013], [9.629, 4.277, 21.637], [8.016, 7.224, 21.318], [0.662, 2.991, 22.385], [3.104, 0.965, 20.202], [6.699, 8.528, 23.11], [7.549, 6.367, 23.805], [4.486, 4.7, 21.782], [7.014, 4.765, 21.901], [8.292, 3.183, 15.11], [9.414, 9.901, 23.418], [1.826, 8.737, 22.655], [10.418, 10.162, 17.003], [6.145, 2.867, 20.148], [5.246, 8.348, 19.76], [7.813, 4.696, 19.817], [8.675, 8.001, 22.98], [6.037, 2.916, 16.356], [9.823, 3.05, 23.938], [6.36, 5.794, 13.769], [2.149, 3.126, 23.99], [2.25, 6.551, 23.869], [1.804, 1.134, 22.45], [6.849, 4.599, 18.101], [8.772, 8.109, 19.632], [10.21, 3.741, 16.892], [5.858, 6.54, 20.255], [10.911, 10.23, 21.856], [4.554, 8.17, 21.906], [6.08, 10.08, 20.533], [5.404, 3.052, 18.272], [6.838, 0.437, 24.196], [3.023, 7.89, 16.383], [1.226, 10.596, 20.043], [8.621, 2.839, 19.519], [7.104, 8.59, 18.697], [1.791, 8.522, 19.233], [7.633, 0.932, 19.742], [2.088, 9.534, 17.476], [8.586, 4.693, 23.303], [1.035, 4.688, 19.009], [7.117, 1.318, 21.891], [2.309, 6.808, 20.505], [2.077, 7.029, 17.989], [7.348, 3.132, 23.786], [9.979, 6.426, 23.316], [4.504, 1.32, 21.942], [4.705, 6.408, 23.827], [10.358, 2.999, 14.998], [3.379, 1.516, 23.589], [6.492, 1.023, 18.015], [7.067, 4.821, 15.748], [3.013, 0.902, 16.448], [8.929, 6.201, 15.76], [3.954, 4.325, 18.622], [6.159, 9.331, 16.848], [4.148, 1.876, 14.399], [9.086, 10.179, 13.681], [1.766, 6.232, 15.728], [3.449, 9.486, 19.984], [9.628, 0.952, 15.525], [8.858, 10.005, 20.492], [10.701, 2.67, 18.73], [9.205, 8.883, 15.756], [5.188, 10.476, 13.685], [10.684, 5.877, 17.331], [4.355, 9.783, 15.68], [5.606, 8.278, 13.153], [10.328, 8.548, 18.388], [3.138, 4.569, 14.136], [6.811, 6.66, 11.539]]}, "notes_on_the_results": {"known_limit": "Where our DFT code holds a lanthanide's 4f shell in the core, it uses pslibrary's PAW files with an added f projector. That projector was set by agreement with VASP, so a repeat in VASP isn't wholly independent. "}, "run_times": ["melt and quench of 2 cells with the learned potential PET-MAD, 64 runs (164 atoms): 2,441 to 5,552 s each on 4 vCPUs (AMD EPYC, Intel Xeon).", "r²SCAN relaxation in our DFT code, 128 runs (164 atoms): 108 to 2,228 s each on 16 vCPUs (AMD EPYC, Intel Xeon).", "HSE06 single point in our DFT code, 4 runs (164 atoms): 458 to 1,429 s each on 16 vCPUs (AMD EPYC, Intel Xeon)."]}